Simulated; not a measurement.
{"title": "H₂O forming from OH and a neighbouring OH, on bare monoclinic WO₃(001) (after 2 HF)", "sort": "an anion's removal by a neighbour's proton", "process": "chemical etching, by neutral molecules or atoms in a vacuum, with no ions, light or solvent", "equation": "*OH + *OH → *O + H₂O(g)", "notation": "A star marks an atom that is bound to the rest of the solid, a dot a dangling bond, and (g) one molecule or atom in the gas.", "surface": "bare monoclinic WO₃(001). The surface had already been through *W + *O + HF(g) → *W–F + *O–H. Then came *W + *O + HF(g) → *W–F + *O–H. Each earlier step gave the lowest such product that a search found, whatever its barrier. Their halogens were then tried in other places nearby, which gave no form over 0.1 eV lower.", "series": [{"series": "An anion takes a neighbour's proton and leaves (the earlier steps: 2 × HF)", "what_changes": "the surface and its site", "here": "bare monoclinic WO₃(001); OH"}], "method": {"slab": "The slab was cut from the bulk crystal, with 4 layers of octahedra, of which the lowest 2 are held. Half of the outer W keep their upright O. Its back is bare and relaxed. For this record DFT relaxed all but the 64 held atoms of the slab's 132 (W₃₂H₂O₉₆F₂), in a periodic cell of 10.42 by 10.42 Å at 90° (1.08 nm²) that is 30 Å high.", "dft": "Plane-wave PAW DFT, with a cutoff of 570 eV (around which the plane waves fade out), a 2×2 mesh of k-points shifted from Γ by 0.5 and 0.5 of a step, Gaussian smearing of 0.01 eV and a dipole correction. Each gas is one molecule in a box, at the same cutoff. Structures were converged on r²SCAN+rVV10's own forces, to 0.03 eV/Å unless a doubt says otherwise, by our optimiser, in which a learned potential only chooses the next point. Each energy is then a single point with a search for lower electronic states, magnetic ones included. The values in HSE06-D3(BJ), rev-vdW-DF2, RPBE and ωB97M-V are such single points on r²SCAN+rVV10's structures, and not those methods' own minima or saddles. RPBE has no dispersion term, so can put a state that dispersion binds, as it does a large adsorbed molecule, far too high. The values on a finer k-mesh are single points on the same structures.", "search": "Paths were searched with the potential PET-MAD (PET-MAD-S 1.6, learned from r²SCAN without spin), with D3(BJ) added. From 2 choices of reacting atoms it relaxed 97 poses with the bonds half made, tried to climb from 5 of them to saddles, and drove the bonds from 10 other starts, and found 14 paths, repeats included. 5 of the lowest paths were then tried in DFT. The record gives the lowest, preferring those without side reactions. Each saddle has a negative curvature in DFT, and was followed down on both sides. A lower path, or another reaction altogether, may exist. Beside those counts, a second search from 24 new starts, with another learned potential, offered DFT two further paths. The lowest product was also sought by a second search, from new starts. DFT also relaxed another form of the surface before the step, which was built from another halogen's case.", "zero_point_terms": "They are harmonic, from the vibrations of 10 atoms at and around the reacting bonds, with all the others held.", "warnings": "The optimiser's points go through the program's interface for dynamics, which can warn of a trajectory's energy whenever the search jumps to an unrelated structure. A real change of electronic state at a given structure shows against its single point, and is then listed as a doubt."}, "known_errors": ["This sort of step hasn't been checked against measurements. Where 17 saddles from the same search were set against experiments, mostly for small molecules on silicon and metals, r²SCAN+rVV10's energy from the gas was off by 0.38 eV on average (70% of their mean size), and too low in 16.", "In a random 44 steps with a whole barrier, a harder search from another seed moved that by a mean 0.04 eV (3%), and lowered no highest saddle by over 0.05 eV, but in two it found only a barrier 0.3 or 0.5 eV (5 or 48%) higher. Of eight with a partial or stray path, it lowered one by 1.05 eV (75% of those barriers' mean). Of 11 with no barrier, it gave a saddle in one. ", "Energies are electronic ones, extrapolated to no smearing, with no zero-point, thermal or entropy terms and no spin–orbit coupling. They hold for this slab and coverage, and the slab's size wasn't varied for this case.", "A surface that earlier steps prepared may not be in its lowest form. "], "doubts": ["The crystal's relaxed lattice is up to 2.5% from the measured one (Acta Cryst. B 25, 1420), and the slab's W planes lie 3 to 4% further apart than in that relaxed crystal.", "Some of these results are doubtful; see the notes after them."], "reacting_bonds": {"mechanism_searched": "A proton moves from OH to OH, which leaves as H₂O.", "site_and_mechanism": "directly", "bonds_to_form": ["O125–H132"], "bonds_to_break": ["O119–H132"], "bonds_free_to_break_or_stay": ["O125–W118"]}, "outcome": "One saddle was found on the path. The step's largest rise is from the path's end to the products apart.", "values": [{"quantity": "barrier"}, {"quantity": "reverse barrier"}, {"quantity": "largest rise", "definition": "Each method's own largest rise from one state to a later one, between the reactants and the products, among the states that it calculated. In r²SCAN+rVV10 it's from the path's end to the products apart. In r²SCAN+rVV10 its surface after the step lies 1.20 eV above the lowest product found, so a better way to the gas may need up to that much less.", "eV": {"r²SCAN+rVV10": 2.24, "HSE06-D3(BJ)": 2.02, "rev-vdW-DF2": 2.05, "RPBE": 1.45, "ωB97M-V": 2.25, "r²SCAN+rVV10 on a finer k-mesh": 2.24}, "agreement": "The slab's 4 methods with dispersion span 0.23 eV, or 10% of r²SCAN+rVV10's value.", "zero_point_term_to_add_eV": {"r²SCAN+rVV10": -0.13}}, {"quantity": "reaction energy"}, {"quantity": "reaction energy to the lowest product found"}, {"quantity": "reaction energy before anything leaves"}, {"quantity": "desorption energy of what leaves", "definition": "The energy of the products apart less that of the path's end. It includes the surface's relaxation afterwards, and no barrier to it was searched for. In r²SCAN+rVV10 its surface after the step lies 1.20 eV above the lowest product found, so a better way to the gas may need up to that much less.", "eV": {"r²SCAN+rVV10": 2.24, "HSE06-D3(BJ)": 2.02, "rev-vdW-DF2": 2.05, "RPBE": 1.45, "ωB97M-V": 2.25, "r²SCAN+rVV10 on a finer k-mesh": 2.24}, "agreement": "The slab's 4 methods with dispersion agree on the sign, and span 0.23 eV, or 10% of r²SCAN+rVV10's value. RPBE, without dispersion, has the same sign as r²SCAN+rVV10.", "zero_point_term_to_add_eV": {"r²SCAN+rVV10": -0.13}}, {"quantity": "reaction energy, from a lower form of the surface"}], "notes": ["HSE06-D3(BJ)'s values are less sure, since the program warned of the surface before the step, the saddle, the path's end and the surface after the step (dispersion reference change).", "D3's coefficients for W switch near these structures, by a step of about 0.15 eV for each such atom, so HSE06-D3(BJ)'s values, and any that build on them, are less sure."], "states": {"about": "All of these are r²SCAN+rVV10's, unless a key names another method. An atom's number is its place in the cell, and a bonded neighbour is any atom within about 1.3 times the sum of the covalent radii, which at a saddle can be a mere contact. Energies count from the surface before the step, with any arriving gas far away. An imaginary wavenumber is from DFT's curvature along a direction that the optimiser's model gave, so its size is a lower limit. Stiff vibrations are the harmonic ones above 1300 cm⁻¹, of the atoms around the reacting bonds alone. A slab's gap and edges are those of the whole thin slab at its k-points, surface states and underside included, so they aren't the material's own. Those points omit Γ, so they can overstate even the slab's gap, and serve only to compare states. Where a molecule has no bound empty level, its LUMO is a state of its box. The dipole is the whole cell's, and is positive where its positive end is on top.", "in_order": [{"state": "the surface before the step", "is": "a minimum", "energy_eV": 0.0, "lengths_Å": {"O125–H132": 2.7, "O119–H132": 0.98, "O125–W118": 1.82}, "stiff_vibrations_per_cm": [2982, 3479], "bonded_neighbours_Å": {"W118": "O104 1.77, O124 1.80, O125 1.82, O101 2.01, O100 2.02, O119 2.15", "O119": "H132 0.98, W110 2.04, W118 2.15", "O125": "H130 1.01, W118 1.82", "H132": "O119 0.98"}, "bader_charges_e": {"W118": 3.17, "O119": -1.23, "O125": -1.07, "H132": 0.63}, "gap_eV": {"r²SCAN+rVV10": 2.06, "HSE06-D3(BJ)": 2.96}, "band_edges_from_the_vacuum_eV": {"r²SCAN+rVV10": {"highest_filled": -8.84, "lowest_empty": -6.78}, "HSE06-D3(BJ)": {"highest_filled": -9.63, "lowest_empty": -6.67}}, "dipole_e_Å": -0.3}, {"state": "the path's start", "is": "a minimum", "energy_eV": 0.0, "lengths_Å": {"O125–H132": 2.7, "O119–H132": 0.98, "O125–W118": 1.82}}, {"state": "the saddle", "is": "a saddle", "energy_eV": 0.88, "lengths_Å": {"O125–H132": 1.27, "O119–H132": 1.18, "O125–W118": 1.99}, "angles_deg": {"O119–H132–O125": 139, "W118–O125–H132": 82}, "imaginary_wavenumber_per_cm": 1160, "stiff_vibrations_per_cm": [1754, 3221], "bonded_neighbours_Å": {"W118": "O104 1.73, O124 1.84, O101 1.90, O100 1.91, O125 1.99, O119 2.22", "O119": "H132 1.18, W110 1.87, W118 2.22", "O125": "H130 0.99, W118 1.99", "H132": "O119 1.18"}, "bader_charges_e": {"W118": 3.15, "O119": -1.2, "O125": -1.18, "H132": 0.65}, "gap_eV": {"r²SCAN+rVV10": 1.89, "HSE06-D3(BJ)": 2.78}, "dipole_e_Å": -0.39}, {"state": "the path's end", "is": "a minimum", "energy_eV": -0.28, "lengths_Å": {"O125–H132": 1.0, "O119–H132": 3.78, "O125–W118": 2.1}, "stiff_vibrations_per_cm": [1626, 3151, 3158], "bonded_neighbours_Å": {"W118": "O104 1.77, O101 1.80, O100 1.90, O124 1.96, O119 2.00, O125 2.10", "O119": "W110 1.84, W118 2.00", "O125": "H130 1.00, H132 1.00, W118 2.10", "H132": "O125 1.00"}, "bader_charges_e": {"W118": 3.17, "O119": -1.1, "O125": -1.24, "H132": 0.68}, "gap_eV": {"r²SCAN+rVV10": 1.73, "HSE06-D3(BJ)": 2.61}, "dipole_e_Å": -0.3}, {"state": "the surface after the step", "is": "a minimum", "bonded_neighbours_Å": {"W118": "O104 1.77, O101 1.80, O100 1.80, O124 1.93, O119 1.97", "O119": "W110 1.86, W118 1.97"}, "bader_charges_e": {"W118": 3.11, "O119": -1.11}, "gap_eV": {"r²SCAN+rVV10": 1.55, "HSE06-D3(BJ)": 2.42}, "band_edges_from_the_vacuum_eV": {"r²SCAN+rVV10": {"highest_filled": -8.81, "lowest_empty": -7.27}, "HSE06-D3(BJ)": {"highest_filled": -9.59, "lowest_empty": -7.17}}, "dipole_e_Å": -0.59}, {"state": "the leaving gas", "is": "a molecule of H₂O", "lengths_Å": {"O125–H132": 0.96}, "stiff_vibrations_per_cm": [1641, 3811, 3912], "bonded_neighbours_Å": {"O125": "H132 0.96, H130 0.96", "H132": "O125 0.96"}, "bader_charges_e": {"O125": -1.14, "H132": 0.57}, "homo_lumo_gap_eV": {"r²SCAN+rVV10": 7.22, "HSE06-D3(BJ)": 7.97}}]}, "structures": {"about": "Positions in Å of the reacting groups and the atoms that hold them, with the vacuum along +z. The minima and saddles are r²SCAN+rVV10's. The slab is periodic in its plane, so two bonded atoms may be printed a cell apart.", "the path's start": "O100 1.61 9.24 17.83; O101 0.60 7.26 19.12; O104 3.26 7.67 19.21; W110 -1.02 11.29 19.36; W118 1.90 8.66 19.74; O119 0.04 9.69 20.05; O124 2.80 10.18 20.11; O125 1.61 7.98 21.40; H130 0.94 7.26 21.60; H132 -0.62 9.01 20.29", "the saddle": "O100 1.59 9.29 17.79; O101 0.54 7.32 19.14; O104 3.18 7.62 19.33; W110 -0.93 11.24 19.37; W118 1.82 8.66 19.58; O119 0.04 9.84 20.17; O124 2.75 10.17 20.02; O125 1.24 8.37 21.46; H130 0.76 7.51 21.61; H132 0.36 9.22 21.12", "the path's end": "O100 1.63 9.31 17.74; O101 0.50 7.33 19.16; O104 3.15 7.66 19.20; W110 -0.87 11.19 19.42; W118 1.70 8.62 19.51; O119 0.17 9.81 20.03; O124 2.78 10.15 20.07; O125 1.74 7.87 21.47; H130 0.98 7.25 21.61; H132 2.60 7.38 21.62"}, "notes_on_the_results": {"doubts": ["The program warned of the lowest product in HSE06-D3(BJ) (dispersion reference change)."]}, "run_times": ["search for the lowest product with the learned potential PET-MAD and D3(BJ), 3 runs (130 to 132 atoms): 532 to 682 s each on 16 vCPUs (AMD EPYC, Intel Xeon).", "r²SCAN+rVV10 relaxation, with the learned potential PET-MAD choosing the steps, 20 runs (128 to 132 atoms): 108 to 4,340 s each on 16 vCPUs (AMD EPYC, AMD EPYC 9755, Intel Xeon).", "r²SCAN+rVV10 single point, with a search for lower electronic states, 22 runs (128 to 132 atoms): 229 to 875 s each on 16 vCPUs (AMD EPYC, AMD EPYC 9755, Intel Xeon, Intel Xeon 6975P-C).", "r²SCAN+rVV10 relaxation of a molecule in the DFT code, with the learned potential PET-MAD choosing the steps, 2 runs (2 to 3 atoms): 11 to 13 s each on 8 vCPUs (AMD EPYC).", "r²SCAN+rVV10 single point of a molecule in the DFT code, with a search for lower electronic states, 3 runs (2 to 3 atoms): 17 to 22 s each on 8 vCPUs (AMD EPYC).", "relaxations with the learned potential PET-MAD and D3(BJ), 3 runs (129 to 132 atoms): 273 to 548 s each on 8 vCPUs (Intel Xeon).", "search for the step's paths with the learned potential PET-MAD and D3(BJ) (132 atoms): 1,768 s on 16 vCPUs (AMD EPYC).", "starts for a second search with the learned potential PET-MAD and D3(BJ) (132 atoms): 283 s on 8 vCPUs (Intel Xeon).", "searches for saddles and their ends with a learned potential, and not DFT (132 atoms): 19 s on one shared H100.", "single points on a second search's paths with the learned potential PET-MAD and D3(BJ) (132 atoms): 185 s on 4 vCPUs (Intel Xeon).", "r²SCAN+rVV10 search for saddles and their ends in the DFT code, with the learned potential PET-MAD choosing the steps (132 atoms): 2,296 s on 16 vCPUs (AMD EPYC).", "first guesses at the step's saddles with the learned potential PET-MAD and D3(BJ) (132 atoms): 381 s on 16 vCPUs (Intel Xeon).", "relaxations with a learned potential, and not DFT (129 atoms): 15 s on one shared H100.", "checks of the proposed structures with the learned potential PET-MAD and D3(BJ) (132 atoms): 60 s on 8 vCPUs (Intel Xeon).", "rev-vdW-DF2 single point, with a search for lower electronic states, 3 runs (129 to 132 atoms): 147 to 335 s each on 16 vCPUs (AMD EPYC 9755, Intel Xeon).", "RPBE single point, with a search for lower electronic states, 3 runs (129 to 132 atoms): 132 to 234 s each on 16 vCPUs (AMD EPYC 9755, Intel Xeon, Intel Xeon 6975P-C).", "HSE06-D3(BJ) single point, with a search for lower electronic states, 3 runs (129 to 132 atoms): 34 to 39 s each on one H100.", "ωB97M-V single point, with a search for lower electronic states, 3 runs (129 to 132 atoms): 109 to 115 s each on one H100.", "r²SCAN+rVV10 single point, with a search for lower electronic states, 3 runs (129 to 132 atoms): 390 to 724 s each on 32 vCPUs (AMD EPYC, AMD EPYC 9755, Intel Xeon).", "rev-vdW-DF2 single point of a molecule in the DFT code, with a search for lower electronic states (3 atoms): 18 s on 8 vCPUs (AMD EPYC).", "RPBE single point of a molecule in the DFT code, with a search for lower electronic states (3 atoms): 128 s on 8 vCPUs (Intel Xeon).", "HSE06-D3(BJ) single point of a molecule in the DFT code, with a search for lower electronic states (3 atoms): 135 s on 8 vCPUs (Intel Xeon).", "ωB97M-V single point of a molecule in the DFT code, with a search for lower electronic states (3 atoms): 47 s on 8 vCPUs (AMD EPYC).", "rev-vdW-DF2 single points on 3 structures in the DFT code, with a search for lower electronic states (132 atoms): 470 s on 16 vCPUs (Intel Xeon).", "RPBE single points on 3 structures in the DFT code, with a search for lower electronic states (132 atoms): 657 s on 16 vCPUs (Intel Xeon).", "HSE06-D3(BJ) single points on 3 structures in the DFT code, with a search for lower electronic states (132 atoms): 118 s on one H100.", "ωB97M-V single points on 3 structures in the DFT code, with a search for lower electronic states (132 atoms): 338 s on one H100.", "r²SCAN+rVV10 single points on 3 structures in the DFT code, with a search for lower electronic states (132 atoms): 3,284 s on 32 vCPUs (Intel Xeon).", "r²SCAN+rVV10 force constants by finite differences in the DFT code, 4 runs (129 to 132 atoms): 991 to 2,300 s each on 16 vCPUs (Intel Xeon).", "r²SCAN+rVV10 force constants by finite differences in the DFT code (3 atoms): 53 s on 8 vCPUs (AMD EPYC)."]}